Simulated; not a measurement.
{"formula": "CaScHfIr2", "space_group": "I-4m2", "property": "Bader charges", "method": {"name": "r²SCAN, with Bader's analysis of the density", "program": "our DFT code", "known_error": "In our tests on over 100 crystals, our DFT code's and VASP's mean charges of an element differed by 0.01 e in the median, and by about 0.3 e at most, in perchlorates, where our DFT code's match a calculation with all the electrons."}, "notes": ["A Bader charge is not an oxidation state: in a salt it's usually smaller, and in an alloy it also counts how the atoms share the space.", "Our own script averages the atoms' charges, and gives any maximum of the density on a bond between two like atoms of a non-metal or metalloid to those atoms.", "Electrons between the atoms, as in an electride, count as an atom's unless the density has a maximum there.", "The values leave out spin–orbit coupling."], "structure": {"cell": {"a": 4.374, "c": 11.342}, "sites": [["Ca", "2a", 0, 0, 0], ["Sc", "2c", 0, 0.5, 0.25], ["Hf", "2d", 0, 0.5, 0.75], ["Ir", "4e", 0, 0, 0.3865]], "relaxed_in": "r²SCAN", "starting_structure": "a calculated one from the Alexandria database"}, "values": {"mean_charges_e": {"Ca": 1.42, "Sc": 1.49, "Hf": 1.41, "Ir": -2.16}, "mean_basin_volumes_Å3": {"Ca": 14.6, "Sc": 11.2, "Hf": 16.5, "Ir": 33.1}}, "ground_state": {"method": "r²SCAN", "program": "our DFT code", "energy_above_hull_meV_per_atom": 58, "magnetic_order": "none"}, "run_times": {"this_property": ["Our DFT code, r²SCAN single point with Bader charges (5 atoms, 864 k-points): 23 s on 4 vCPUs (AMD EPYC)."]}}